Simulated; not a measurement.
{"formula": "UFeAs", "space_group": "C2/m", "property": "Bader charges", "method": {"name": "r²SCAN, with Bader's analysis of the density", "program": "our DFT code", "known_error": "In our tests on over 100 crystals, our DFT code's and VASP's mean charges of an element differed by 0.01 e in the median, and by about 0.3 e at most, in perchlorates, where our DFT code's match a calculation with all the electrons."}, "notes": ["Sites are numbered by element in the order of the structure's list, and are given only where an element's atoms differ by 0.05 e or more.", "A Bader charge is not an oxidation state: in a salt it's usually smaller, and in an alloy it also counts how the atoms share the space.", "Our own script averages the atoms' charges, and gives any maximum of the density on a bond between two like atoms of a non-metal or metalloid to those atoms.", "Electrons between the atoms, as in an electride, count as an atom's unless the density has a maximum there.", "The values leave out spin–orbit coupling.", "The remaining notes are on the crystal's structure and ground state.", "r²SCAN puts the magnetic metals Cr, Fe and Co too low in energy beside many of their compounds, so one that has been made can seem unstable, most of all where that element is among its competing phases.", "A partly filled 5f shell has several states in r²SCAN, and a calculation can end in one that is up to 0.1 eV per atom above the lowest, with another gap and another ranking of the magnetic orders. In our tests, r²SCAN's volumes for metals with moments on uranium ran from 4% too small to 7% too large.", "DFT can miss strong correlation in the 5f bands of uranium, so the real states at the Fermi level may be quite different.", "r²SCAN can give a metal moments that are too large, or that the real one lacks, and can choose the wrong order."], "caution": "The crystal's structure or ground state is in some doubt; see the notes after the results.", "structure": {"cell": {"a": 6.462, "b": 4.392, "c": 7.826, "beta": 97.65}, "sites": [["U", "2a", 0, 0, 0], ["U", "2c", 0, 0, 0.5], ["Fe", "4i", 0.2437, 0, 0.1983], ["As", "4i", 0.3802, 0, 0.7334]], "relaxed_in": "r²SCAN", "starting_structure": "a calculated one from the Alexandria database"}, "values": {"mean_charges_e": {"U": 1.31, "Fe": -0.19, "As": -1.12}, "charges_of_unlike_sites_e": {"U1": 1.13, "U2": 1.5}, "mean_basin_volumes_Å3": {"U": 20.6, "Fe": 13.2, "As": 21.3}}, "ground_state": {"method": "r²SCAN", "program": "our DFT code", "energy_above_hull_meV_per_atom": 201, "magnetic_order": "antiferromagnetic"}, "notes_on_the_results": {"notes": ["The remaining notes are on the crystal's structure and ground state.", "The ground state's moments on uranium are the spins alone, without the orbital moments that spin–orbit coupling brings. The real moments on uranium, and their order, may be quite different, and in many such metals they vanish.", "In its magnetic order, a distortion strains the crystal by up to 0.3% and shifts atoms by up to 0.01 Å, which is averaged out in the structure that is given.", "The ground state's bands, in r²SCAN, touch or overlap only slightly, and that functional can close a real gap.", "Spin–orbit coupling takes the ground state's density of states at the Fermi level from 0.07 to 0.21 per eV per atom."]}, "run_times": {"this_property": ["Our DFT code, r²SCAN single point with Bader charges (12 atoms, 480 k-points, spin-polarised): 3.1 min on 16 vCPUs (Intel Xeon)."]}}